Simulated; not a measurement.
{"formula": "CeUSbN2", "space_group": "I4mm", "property": "Mössbauer parameters", "of": {"nucleus": "121Sb"}, "method": {"name": "r²SCAN", "program": "dft", "known_error": "In our tests its isomer shifts missed 16 measured ones by 0.5 mm/s on average, and its quadrupole couplings missed 83 measured ones of various elements, three of them Sb's, by 10% in the median."}, "notes": ["The parameters are for atoms at rest. Velocities are for the γ ray of 37.13 keV. The coupling is eQVzz, for the ground level's tabulated quadrupole moment Q of −543 mb (Stone, IAEA, INDC(NDS)-0833, 2021).", "The hyperfine field rests on the calculated magnetic order, leaves out its orbital and dipolar parts, and isn't given as a value. At Sb in Pd₂MnSb it was 15% too large (Phys. Rev. C 13, OSTI 7362589).", "The isomer shift is against InSb, from the density at the nucleus by a straight line that is fitted to the measured shifts of 16 sites. In our tests that line put InSb itself at +0.47 mm/s, and not at zero. How well it ranks similar crystals hasn't been tested.", "Spin–orbit coupling is left out, which can move the gradients at and beside Ce, U and Sb. In our tests it moved some heavy elements' by next to nothing, and Bi's in Bi₂Se₃ by over half.", "The gradients are those of the magnetic state, whose order, uneven filling of the orbitals or slight distortion can give a site a gradient or an asymmetry that the structure's symmetry forbids.", "The remaining notes are on the crystal's structure and ground state.", "r²SCAN leaves the 4f electron of trivalent Ce at the Fermi level, which can make an insulator a metal. A partly filled 4f shell has several states in r²SCAN, and a calculation can end in one that is up to 0.1 eV per atom above the lowest.", "A partly filled 5f shell has several states in r²SCAN, and a calculation can end in one that is up to 0.1 eV per atom above the lowest, with another gap and another ranking of the magnetic orders. In our tests, r²SCAN's volumes for metals with moments on uranium ran from 4% too small to 7% too large. In our tests against measurement, r²SCAN bound U₂N₃ too strongly, by 0.12 to 0.15 eV per atom, though it had UN's formation energy right.", "DFT can miss strong correlation in the 5f bands of uranium, so the real states at the Fermi level may be quite different.", "The ground state's two gaps alone don't show whether spin–orbit coupling has inverted the bands.", "r²SCAN can give a metal moments that are too large, or that the real one lacks, and can choose the wrong order."], "caution": "The crystal's structure or ground state is in some doubt; see the notes after the results.", "structure": {"cell": {"a": 3.907, "c": 12.713}, "sites": [["Ce", "2a", 0, 0, 0], ["U", "2a", 0, 0, 0.3192], ["Sb", "2a", 0, 0, 0.6597], ["N", "4b", 0, 0.5, 0.3993]], "relaxed_in": "r²SCAN", "starting_structure": "a calculated one from the Alexandria database"}, "values": {"sites": {"Sb": {"isomer_shift_mm_per_s": 0.23, "quadrupole_coupling_mm_per_s": 4.32, "Vzz_1e21_V_per_m2": -9.86, "asymmetry": 0, "Vzz_axis": "along c", "contact_hyperfine_field_T": null}}}, "ground_state": {"method": "r²SCAN", "program": "dft", "energy_above_hull_meV_per_atom": 0, "magnetic_order": "antiferromagnetic"}, "notes_on_the_results": {"notes": ["At Sb the calculation gives a contact hyperfine field of size 11.3 T.", "By Löwdin's projections, Sb's valence shell holds 1.57 s and 3.58 p electrons, of which the p orbital along the axis of Vzz holds 1.23 electrons, and the two across it 1.18 each on average. These counts move charge from anions to cations, so they compare only between sites with like neighbours, and to about 0.03 electron. In our tests an imbalance of under 0.2 electron followed the gradient poorly. In a few test crystals an s electron was worth about −19 mm/s of shift, and a p electron +1.", "The remaining notes are on the crystal's structure and ground state.", "The ground state's moments on uranium are the spins alone, without the orbital moments that spin–orbit coupling brings. The real moments on uranium, and their order, may be quite different, and in many such metals they vanish.", "The ground state's bands, in r²SCAN, touch or overlap only slightly, and that functional can close a real gap."]}, "run_times": {"this_property": ["r²SCAN single point with electric field gradients, 2 runs (10 atoms, spin-polarised): 94 s (972 k-points) and 2.9 min (2,048 k-points) on 16 vCPUs (Intel Xeon).", "r²SCAN single point (10 atoms, 486 k-points, spin-polarised): 25 s on 16 vCPUs (AMD EPYC).", "Together these used 78 vCPU-minutes."]}}